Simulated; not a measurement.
{"formula": "V4W3Fe", "space_group": "P4/mmm", "property": "electric field gradients and quadrupole couplings", "method": {"name": "r²SCAN", "program": "dft", "known_error": "In our tests on 74 crystals, none a known magnet or with a U, 83 quadrupole couplings lay typically 10% from the measured ones, but small ones can be far off, and in four salts with nearly degenerate d orbitals Fe's Mössbauer splittings were mostly 1.6 to 3 times too large."}, "notes": ["Spin–orbit coupling is left out, which can move the gradients at and beside W. In our tests it moved some heavy elements' by next to nothing, and Bi's in Bi₂Se₃ by over half.", "The gradients are those of the magnetic state, whose order, uneven filling of the orbitals or slight distortion can give a site a gradient or an asymmetry that the structure's symmetry forbids. An NQR line leaves out the hyperfine field of that order, which would split it.", "The remaining notes are on the crystal's structure and ground state.", "r²SCAN puts the magnetic metals Cr, Fe and Co too low in energy beside many of their compounds, so one that has been made can seem unstable, most of all where that element is among its competing phases.", "r²SCAN can give a metal moments that are too large, or that the real one lacks, and can choose the wrong order."], "caution": "Some of these results are doubtful; see the notes after them.", "values": {"sites": null}, "structure": {"cell": {"a": 3.045, "c": 12.094}, "sites": [["V", "2g", 0, 0, 0.128], ["V", "2g", 0, 0, 0.3811], ["W", "1c", 0.5, 0.5, 0], ["W", "2h", 0.5, 0.5, 0.2552], ["Fe", "1d", 0.5, 0.5, 0.5]], "relaxed_in": "r²SCAN", "starting_structure": "a calculated one from the Alexandria database"}, "ground_state": {"method": "r²SCAN", "program": "dft", "energy_above_hull_meV_per_atom": 24, "magnetic_order": "antiferromagnetic", "kind_of_order_is_decided_in_this_method": false}, "notes_on_the_results": {"notes": ["The gradients are for atoms at rest. Vzz is the tensor's principal value of largest size, in 10²¹ V/m², and η its asymmetry. C_Q is the size of eQVzz/h, for ⁵¹V, which has spin 7/2 and Q = −52 mb (Stone, IAEA, INDC(NDS)-0833, 2021). A site's number counts its element's sites in the structure's order. None is given as a value, since a gradient at V didn't settle.", "The gradient at V1 didn't settle, since its Vzz of about +0.07 changes by 0.08 on a coarser mesh of k-points.", "At V2, Vzz = +0.70 along c (towards a neighbouring V) and η = 0, so ⁵¹V has C_Q = 0.885 MHz and its highest NQR line at 0.190 MHz. A coarser mesh of k-points changes it by 9%.", "By Löwdin's projections, V2's d orbitals hold 3.95 electrons, and dxy + dx²−y² − (dxz + dyz)/2 − dz² is 0.00, with z along the axis of Vzz. These counts move charge from anions to cations, so they compare only between sites with like neighbours, and to about 0.03 electron. A positive imbalance makes Vzz more positive, but uneven p orbitals, which aren't counted, often outweigh it.", "Vzz at other sites: W1 +0.57, W2 +6.73, Fe −3.02. Vzz at W1 is unsure, since it changes much with the k-points.", "At another element's site that isn't called unsure, a coarser mesh of k-points may change the gradient by up to a quarter, or by 0.04 × 10²¹ V/m² where it is small.", "The remaining notes are on the crystal's structure and ground state.", "The magnetic order is undecided, since the lowest states are too close to rank with confidence."]}, "run_times": {"this_property": ["r²SCAN single point with electric field gradients, 2 runs (16 atoms, spin-polarised): 42 s (900 k-points) and 43 s (392 k-points) on 16 vCPUs.", "r²SCAN single point (16 atoms, 392 k-points, spin-polarised): 43 s on 16 vCPUs (AMD EPYC).", "Together these used 34 vCPU-minutes."]}}